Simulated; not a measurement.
{"formula": "Mn2CuAl3", "space_group": "Cmmm", "property": "Bader charges", "method": {"name": "r²SCAN, with Bader's analysis of the density", "program": "our DFT code", "known_error": "In our tests on over 100 crystals, our DFT code's and VASP's mean charges of an element differed by 0.01 e in the median, and by about 0.3 e at most, in perchlorates, where our DFT code's match a calculation with all the electrons."}, "notes": ["Sites are numbered by element in the order of the structure's list, and are given only where an element's atoms differ by 0.05 e or more.", "A range is over the atoms of one site, which the magnetic order or its distortion makes unlike.", "A Bader charge is not an oxidation state: in a salt it's usually smaller, and in an alloy it also counts how the atoms share the space.", "Our own script averages the atoms' charges, and gives any maximum of the density on a bond between two like atoms of a non-metal or metalloid to those atoms.", "Electrons between the atoms, as in an electride, count as an atom's unless the density has a maximum there.", "The remaining notes are on the crystal's structure and ground state.", "r²SCAN can give a metal moments that are too large, or that the real one lacks, and can choose the wrong order.", "r²SCAN's large moments on Mn made several metals' volumes over 5% too large in our tests."], "caution": "The crystal's structure or ground state is in some doubt; see the notes after the results.", "values": {"mean_charges_e": {"Mn": -0.52, "Cu": -1.14, "Al": 0.73}, "charges_of_unlike_sites_e": {"Al1": {"from": 0.57, "to": 0.64}, "Al2": {"from": 0.75, "to": 0.82}}, "mean_basin_volumes_Å3": {"Mn": 15.5, "Cu": 16.8, "Al": 11.1}}, "structure": {"cell": {"a": 3.873, "b": 11.742, "c": 3.561}, "sites": [["Mn", "4i", 0, 0.3339, 0], ["Cu", "2a", 0, 0, 0], ["Al", "2c", 0.5, 0, 0.5], ["Al", "4j", 0, 0.1667, 0.5]], "relaxed_in": "r²SCAN", "starting_structure": "a calculated one from the Alexandria database"}, "ground_state": {"method": "r²SCAN", "program": "our DFT code", "energy_above_hull_meV_per_atom": 9, "magnetic_order": "antiferromagnetic", "kind_of_order_is_decided_in_this_method": false}, "notes_on_the_results": {"notes": ["The remaining notes are on the crystal's structure and ground state.", "The crystal's relaxation moved far from the starting structure.", "Another structure of this formula, one built by analogy with a form of Co₂CuAl₃, in space group P4/mmm, lies 6 meV per atom below the crystal.", "The magnetic order is undecided, since the lowest states are too close to rank with confidence.", "In its magnetic order, a distortion shifts atoms by up to 0.01 Å, which is averaged out in the structure that is given."]}, "run_times": {"this_property": ["Our DFT code, r²SCAN single point with Bader charges (24 atoms, 300 k-points, spin-polarised): 70 s on 16 vCPUs (AMD EPYC)."]}}